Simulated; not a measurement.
{"formula": "ErZrSb", "space_group": "I4/mmm", "property": "surface energy and work function", "of": {"face": "(1 1 0)", "terminations": ["Zr, with ErSb at 1.50 Å beneath it as cut", "ErSb, with Zr at 1.50 Å beneath it as cut"]}, "method": {"name": "r²SCAN on a slab", "program": "our DFT code", "known_error": "In our r²SCAN tests on four faces of Fe and Ni, work functions were 0.25 to 1.0 eV too low, and Fe's mean surface energy matched measurement; other magnets' are untested."}, "notes": ["The slab was started in the crystal's magnetic order, and no other was tried at the face.", "The surface stress is rough: in our test on one face of a metal, it went from 0.8 to 1.9 N/m with the mesh and the thickness.", "The slab's two sides differ, so its energy and stress are their means, and any pair of numbers is in the order of the terminations.", "The slab is bare and stoichiometric. A learned potential (PET-OMat) chose its cut and starting positions, from which r²SCAN relaxed it, with its middle held. A reconstruction may have been missed, and no other thickness was tried.", "The values leave out spin–orbit coupling.", "The remaining notes are on the crystal's structure and ground state.", "Er is calculated as trivalent, with its 4f electrons held in the core, so their moment and levels are left out. Its PAW file is pslibrary's, regenerated with an added f projector that was set by agreement with VASP.", "The ground state's values with spin–orbit coupling are our DFT code's without it, plus the changes that VASP finds in r²SCAN, since our DFT code can't add it with our PAW files that hold 4f electrons in the core."], "caution": "Some of these results are doubtful; see the notes after them.", "values": {"mean_surface_energy_J_per_m2": 1.24, "work_function_eV": [3.4, 3.55], "mean_tensile_surface_stress_averaged_over_directions_N_per_m": 1.1, "outer_atoms_move_out_from_slab_middle_A": [{"Zr": -0.17}, {"Er": -0.15, "Sb": 0.08}]}, "structure": {"cell": {"a": 4.252, "c": 16.484}, "sites": [["Er", "4e", 0, 0, 0.1761], ["Zr", "4c", 0, 0.5, 0], ["Sb", "4e", 0, 0, 0.3655]], "relaxed_in": "r²SCAN", "starting_structure": "a calculated one from the Materials Project", "slab": {"atoms": 24, "thickness_A": 12.0, "surface_cell": {"a": 6.01, "b": 8.77, "gamma": 110.0}}}, "ground_state": {"method": "r²SCAN", "program": "our DFT code", "energy_above_hull_meV_per_atom": 0, "magnetic_order_without_4f_moments": "ferromagnetic", "kind_of_order_is_decided_in_this_method": false}, "notes_on_the_results": {"notes": ["Those differ slightly, which adds to the error of any difference between the runs, and can by itself fail a check.", "The cut breaks 8.1 Er–Sb (3.08 Å), 8.1 Er–Zr (3.60 Å), 8.1 Zr–Sb (3.07 Å), 4.0 Er–Er (3.87 Å) and 4.0 Zr–Zr (3.01 Å) bonds per nm², for the two new faces together.", "Another cut of this face gives 1.24 J/m².", "The remaining notes are on the crystal's structure and ground state.", "The magnetic order is undecided, since the lowest states are too close to rank with confidence. DFT often gives a metal weak moments, outside its 4f shells, that the real one lacks, so this one's may not be real. In the real crystal, ordered 4f spins can induce such weak moments, and set their order."]}, "run_times": {"this_property": ["The learned potential PET-OMat, first guess at the structure, which DFT may not use (6 atoms): 9 s on 4 vCPUs (AMD EPYC).", "The learned potential PET-OMat, screening and relaxations of candidate slabs, 3 runs (at most 96 atoms): from 26 s (1 face) to 1.7 min (12 faces) on 16 vCPUs (AMD EPYC), summing to 2.7 min.", "Our DFT code, r²SCAN relaxation in a fixed cell, 5 runs (spin-polarised, cell with vacuum): from 32 s (12 atoms, 81 k-points, 4 steps) to 13 min (36 atoms, 27 k-points, 6 steps) on 16 vCPUs (Intel Xeon), summing to 26 min.", "Our DFT code, r²SCAN single point, 2 runs: 61 s (12 atoms, 169 k-points, cell with vacuum) and 81 s (6 atoms, 1,352 k-points) on 4 vCPUs (Intel Xeon).", "Our DFT code, r²SCAN single point, 15 runs (spin-polarised): from 73 s (6 atoms, 1,352 k-points) to 26 min (36 atoms, 52 k-points, cell with vacuum) on 16 vCPUs (Intel Xeon), summing to 1.8 h.", "Our DFT code, r²SCAN relaxation in a fixed cell (18 atoms, 45 k-points, spin-polarised, cell with vacuum, 5 steps): 26 min on 16 vCPUs (Intel Xeon).", "Our DFT code, r²SCAN relaxation in a fixed cell (36 atoms, 27 k-points, spin-polarised, cell with vacuum, 5 steps): 68 min on 32 vCPUs (Intel Xeon).", "Our DFT code, r²SCAN relaxation in a fixed cell, with its SCF unconverged (36 atoms, 27 k-points, spin-polarised, cell with vacuum): 19 min on 16 vCPUs (Intel Xeon).", "Together these used 85 vCPU-hours.", "These runs were for 6 cuts of its faces together."]}}